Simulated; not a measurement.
{"formula": "LaMgSi2", "space_group": "I4_1/amd", "property": "Seebeck coefficient against doping and temperature", "of": {"carriers": "electrons"}, "method": {"name": "Boltzmann equation at a constant relaxation time, on HSE06's bands with spin–orbit coupling, as our own script fitted them to its levels and r²SCAN's", "program": "The DFT code and BoltzTraP2 26.3.1", "known_error": "In our tests on five undoped semimetals at 300 K, it had the wrong sign in two, and missed the measured coefficients by 8 to 79 μV/K, while it gave another, Fe₂VAl, a false gap of about 1 eV. In later tests with the DFT code on ScAs and WSi₂, whose bands overlap by over 1 eV, it had the right signs, and missed their small coefficients by up to 7 μV/K. Our only test on a doped crystal whose bands overlap by over 0.1 eV in r²SCAN was Cu₃SbSe₄, which is really a semiconductor, and there it missed measured coefficients by up to 370 μV/K."}, "notes": ["Each mass is that of one parabolic band with as many electrons and the same conductivity or Seebeck coefficient. Those are of the electrons alone, and count the undoped crystal's own among them.", "The values without an axis are for grains of all orientations side by side.", "While one sign of carrier conducts, the coefficient depends on how the relaxation time changes with energy, and not on its length. The second set of values has scattering in proportion to the density of states, which in doped crystals missed measurements by more, nearly always falling short, and sometimes had the wrong sign. Among undoped semimetals it had the measured sign in CoSi, NbP, NbAs, TaAs and ScAs, but on r²SCAN's bands not in Fe₂VAl.", "Doping only moves the Fermi level in the static crystal's bands, which is crude at 10²¹ per cm³. Phonon drag and polarons are left out, and whether the crystal can be so doped or so heated isn't calculated."], "caution": "Some of these results are doubtful; see the notes after them.", "structure": {"origin_choice": 2, "cell": {"a": 4.331, "c": 36.938}, "sites": [["La", "8e", 0, 0.25, 0.2982], ["Mg", "8e", 0, 0.25, 0.125], ["Si", "8e", 0, 0.25, 0.7641], ["Si", "8e", 0, 0.25, 0.8271]], "relaxed_in": "r²SCAN", "starting_structure": "a calculated one from the Materials Project"}, "values": {"seebeck_coefficient_microvolt_per_K": null}, "ground_state": {"method": "r²SCAN", "program": "dft", "energy_above_hull_meV_per_atom": 0, "magnetic_order": "none"}, "notes_on_the_results": {"notes": ["The interpolation misses further points by about 14 meV, which is more than our check allows. So the figures are only a guide, and aren't counted as this crystal's values.", "The bands are r²SCAN's, corrected by a fit to HSE06's own levels at 60 k-points. Near the edges the fit misses a point that is left out of it by about 25 meV, on average.", "The bands have an overlap of 1.12 eV, against an overlap of 1.01 eV in r²SCAN with spin–orbit coupling. A narrow gap or an overlap can change much with the method, and these results with it. HSE06 places f bands only roughly, so these results would be unreliable if the narrow f bands of La lay near a band edge, which this calculation doesn't tell.", "Within 0.3 eV of their bottom, the conduction bands have minima at Γ (one valley).", "BoltzTraP2 interpolated the bands from 626 k-points that symmetry leaves distinct, and misses further points in and around the overlap by about 14 meV.", "If the real crystal has a gap, even HSE06 may leave it too narrow or closed, since the structure was relaxed without one, which can move the bonds that set it.", "The undoped crystal's own electrons and holes change the coefficient by 10 μV/K or more up to 10²¹ per cm³ at 300 K, up to 10²¹ at 600 K and up to 10²¹ at 900 K, and the second set's often at heavier doping and lower temperature too. Those values, of which some even have their sign reversed, hang on the overlap, and on giving electrons and holes the same relaxation time.", "The undoped values hang on the overlap, and the coefficient above all on the assumption that electrons and holes have the same relaxation time. At 300 K the two sets disagree even in its sign, so the bands alone don't settle it.", "The highest power factor is sought among the dopings of 10¹⁷ to 10²¹ per cm³ that give the coefficient the carriers' own sign, and leave the Fermi level within 0.5 eV of the overlap. At 300, 600 and 900 K it is still rising at one of those limits. At 300, 600 and 900 K its coefficient is under 100 μV/K in size, so the carriers' own conduction of heat would leave a poor thermoelectric."]}, "run_times": {"this_property": ["r²SCAN+SOC single point with band energies, 11 runs (16 atoms, 200 k-points): from 22 s (bands at 21 k-points) to 75 s (bands at 91 k-points) on 16 vCPUs (AMD EPYC), summing to 10 min.", "Gaussian-process model of a hybrid's correction to the bands, 5 runs: 2 s each on 4 vCPUs (Intel Xeon), summing to 10 s.", "HSE06+SOC single point with band energies, 5 runs (16 atoms, 25 k-points, light settings): from 10 min (bands at 9 k-points) to 14 min (bands at 12 k-points) on 32 vCPUs (AMD EPYC), summing to 64 min.", "BoltzTraP2, band interpolation and Boltzmann transport (16 atoms, 18 bands, 626 irreducible k-points): 12 s on 4 vCPUs (Intel Xeon).", "BoltzTraP2, band interpolation and search for valleys (16 atoms, 18 bands, 626 irreducible k-points): 8 s on 4 vCPUs (Intel Xeon).", "Together these used 37 vCPU-hours."]}}